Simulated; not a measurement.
{"material": "amorphous SiO₂/largely crystalline HfO₂ with an oxide layer of 50% Ho and 50% Lu", "family": "dipole layers between amorphous silica and largely crystalline hafnia", "design": {"dopant": "Lu", "codopant": "Ho", "share": 50}, "added_cations_1e14_per_cm2": {"Ho": 3.63, "Lu": 3.63}, "method": "Learned potentials made this structure. NEP89 quenched the two films, and PET-MAD relaxed them, and then, with every mass set to 25 u, melted the middle of the stack at 5000 K, held it at 3200 K for 4.5 ps, cooled it to 1400 K in 9 ps and then to 100 K, and relaxed it. r²SCAN in our DFT code at 500 eV (PAW, Γ point, dipole correction) then relaxed it for up to 12 steps, towards 0.12 eV/Å. Atoms tagged 0 stayed where the potentials put them, and those tagged 2 moved as one body. The undoped stacks' and crystalline oxides' values were calculated beforehand in our DFT code, with the same PAW files. A threshold shift is the vacuum step of a blank, which is the same stack with a layer of HfO₂, less this stack's. The learned potential is poor for open 4f shells, so it melted Y in place of Ho, and only the DFT relaxation tells the two apart. There Ho is trivalent, with its 4f electrons held in the core, so their levels are left out of the gap.", "check_against_measurements": "This method missed its check: for six elements, differences between mean shifts were 0.32 V off, where 0.25 was allowed and predicting no change gives 0.44. That supports a large change's direction, and not its size. The other quantities are unchecked. No measured shift was compared for Ho. No measured shift was compared for Lu.", "limits": "There is no silicon channel, gate metal or fixed charge, and the layer was put at the interface by hand. The potentials have no explicit long-range electrostatics. PET-MAD's energies favour large dipoles more than r²SCAN's do, so it probably exaggerates differences between layers. The slab's free faces can set its gap. The melt's height is fixed by an assumed volume for each oxide, which the added thickness mostly repeats.", "note": "This is one small glass. Its step scatters from glass to glass by 0.6 to 1.2 V, depending on the layer, so only the mean of many is a prediction. A state's shares are as our DFT code divides it among the atoms, and another division would give other shares.", "caution": "Some of these results are doubtful; see the notes after them.", "zero_of_the_shifts": "The blank only adds HfO₂ to HfO₂, which should shift nothing, yet its vacuum step lies 0.26 ± 0.05 V from that of the stack with no layer, for an unknown cause. So the zero of these shifts is unsure by about that much, and those from the blank were mostly more negative than the measured ones. This layer's mean shift is negative from the blank and positive from the stack with no layer, so the calculation doesn't show which way it moves a threshold.", "threshold_shift_of_all_cells_V": {"mean": -0.219, "standard_error": 0.072, "cells": 128, "mean_from_the_stack_with_no_layer": 0.046}, "r2SCAN": {"vacuum_step_hafnia_less_silica_eV": -1.969, "slab_gap_eV": 3.966, "highest_filled_state_shares": {"O": 0.93, "Si": 0.03, "Hf": 0.0, "Ho": 0.0, "Lu": 0.04}, "lowest_empty_state_shares": {"O": 0.39, "Si": 0.0, "Hf": 0.6, "Ho": 0.0, "Lu": 0.0}, "threshold_shift_V": 0.541, "largest_force_left_eV_per_angstrom": 0.106, "dopants": {"Ho": {"effective_coordination_number": 5.64, "oxygen_bond_angstrom": 2.246, "share_of_its_oxygens_on_Si": 0.45, "share_of_its_oxygens_on_Hf": 0.59}, "Lu": {"effective_coordination_number": 5.32, "oxygen_bond_angstrom": 2.224, "share_of_its_oxygens_on_Si": 0.63, "share_of_its_oxygens_on_Hf": 0.42}}, "Si_O_Si_bridges": 40, "oxygens_on_one_Si": 16, "O_O_bonds": 0}, "structure_from_the_learned_potentials": {"cell_angstrom": [10.5, 10.5, 29.0], "elements": "O Si Si Si O O O Si O O O Si Si O Si O Si Si Si O Si O O Si O O O Si Si O O O O O Si O O Si O O Si O O O O Si O O Si O O O O Si O Si O O O Si Si O O Si O O O O O O O O O O O O O O O Hf O O O Hf O O O Hf O O Hf O Hf O O O O Hf O O O Hf O O Hf O O Hf Hf Hf O O O Hf O Hf O O O O O Hf Hf Hf Hf O O O Hf Hf O O Hf O O O Hf Hf Hf O Hf O O O Ho Lu O Ho O Lu Ho O O O Lu O O O Ho O O O O Lu", "tags": "00111100000110111001000110100110001110100111110011010100111110001101111012212111111212121221211121122221122121122121221212122111122212221121222111111111111111111111", "positions_angstrom": [[3.377, 3.662, 5.807], [4.443, 4.417, 6.791], [7.214, 6.642, 8.965], [3.3, 1.55, 16.412], [10.187, 9.174, 11.374], [4.315, 8.596, 15.418], [4.053, 10.207, 8.256], [3.452, 9.07, 7.253], [10.32, 10.194, 5.62], [0.429, 7.787, 6.904], [9.6, 4.135, 7.118], [4.826, 8.022, 14.028], [5.934, 10.18, 11.943], [0.727, 4.237, 5.163], [2.042, 4.343, 11.883], [5.467, 3.078, 10.519], [2.097, 6.986, 13.094], [1.226, 7.245, 8.252], [0.24, 4.218, 8.237], [3.732, 6.873, 13.53], [5.361, 7.169, 6.735], [0.87, 9.965, 8.075], [9.397, 2.346, 5.13], [1.27, 9.735, 11.794], [2.322, 10.051, 10.576], [4.699, 8.564, 6.348], [6.687, 5.987, 10.347], [9.644, 3.925, 5.531], [10.428, 0.563, 8.75], [1.886, 8.504, 12.642], [9.224, 10.053, 9.219], [4.219, 6.012, 6.668], [7.773, 5.666, 7.763], [6.551, 6.678, 5.743], [3.627, 0.235, 9.788], [1.76, 5.952, 11.886], [10.082, 3.792, 9.623], [0.819, 9.331, 6.575], [2.973, 4.091, 10.617], [2.749, 7.837, 8.09], [1.814, 3.294, 6.01], [8.428, 7.609, 9.478], [3.545, 4.565, 18.865], [0.009, 3.548, 15.22], [6.39, 4.969, 12.879], [7.84, 7.711, 13.911], [6.019, 4.172, 6.398], [0.948, 5.666, 8.348], [9.607, 8.612, 9.874], [7.31, 9.685, 11.315], [9.992, 1.498, 7.497], [8.444, 4.493, 11.603], [1.41, 1.772, 5.599], [4.07, 3.238, 9.758], [2.364, 9.515, 6.124], [7.235, 5.285, 6.253], [8.055, 9.293, 14.041], [3.336, 1.792, 9.56], [0.499, 7.858, 9.547], [10.158, 2.709, 10.818], [7.426, 5.705, 11.79], [4.112, 3.984, 8.315], [5.928, 7.349, 8.263], [10.37, 1.303, 5.916], [8.889, 1.998, 11.553], [0.724, 3.316, 11.905], [1.483, 3.366, 7.608], [6.458, 0.951, 12.935], [4.879, 0.086, 10.793], [0.374, 1.43, 10.02], [5.105, 9.146, 12.911], [8.346, 4.826, 5.137], [8.672, 6.696, 14.851], [3.378, 5.314, 22.053], [10.376, 0.063, 22.05], [1.6, 1.364, 20.107], [6.876, 7.841, 21.863], [7.609, 2.07, 17.836], [5.094, 6.722, 20.227], [5.098, 5.73, 18.273], [6.269, 7.305, 14.347], [5.102, 1.873, 20.099], [6.5, 4.377, 18.882], [10.378, 3.84, 23.438], [3.916, 7.396, 17.97], [8.626, 2.546, 23.81], [6.804, 9.775, 16.848], [1.627, 1.176, 22.332], [1.47, 3.845, 20.076], [5.126, 7.798, 23.818], [3.378, 3.838, 23.435], [8.541, 9.098, 19.616], [5.129, 1.175, 22.332], [8.888, 0.894, 15.716], [3.258, 9.847, 18.219], [4.72, 0.753, 16.279], [3.376, 2.587, 21.849], [6.887, 7.994, 19.813], [5.09, 5.287, 16.275], [1.631, 4.986, 23.869], [3.377, 0.06, 22.047], [8.627, 6.432, 22.35], [1.626, 2.546, 23.803], [6.936, 6.822, 18.178], [9.039, 2.762, 16.408], [8.627, 10.242, 23.866], [10.378, 5.316, 22.057], [10.36, 8.097, 19.592], [10.376, 9.095, 23.445], [8.469, 5.319, 18.674], [1.731, 6.752, 20.056], [5.127, 2.545, 23.804], [10.37, 2.591, 21.851], [6.998, 2.594, 19.694], [5.128, 4.985, 23.868], [1.465, 5.282, 18.679], [10.368, 7.842, 21.864], [8.624, 7.799, 23.825], [8.42, 4.801, 16.658], [6.876, 2.589, 21.85], [5.378, 9.195, 19.336], [8.626, 1.179, 22.335], [4.896, 9.314, 17.181], [5.129, 6.427, 22.346], [6.878, 3.838, 23.438], [1.558, 9.236, 19.9], [2.966, 1.961, 17.959], [1.836, 5.336, 16.754], [1.457, 0.206, 18.318], [3.377, 9.094, 23.442], [6.879, 5.314, 22.055], [1.628, 10.241, 23.863], [10.273, 2.686, 19.73], [5.126, 10.241, 23.864], [1.624, 7.799, 23.817], [8.629, 4.987, 23.87], [3.407, 8.296, 19.717], [3.253, 2.761, 19.76], [6.877, 9.093, 23.444], [10.254, 6.592, 18.159], [1.627, 6.428, 22.346], [6.878, 0.061, 22.05], [3.375, 7.839, 21.861], [8.628, 3.879, 20.086], [1.382, 2.167, 14.22], [8.83, 0.015, 12.452], [3.253, 2.817, 15.425], [3.205, 5.035, 15.18], [1.365, 6.461, 14.417], [6.913, 3.0, 11.987], [6.906, 5.074, 15.093], [1.935, 0.722, 16.049], [8.632, 1.329, 20.19], [10.25, 4.11, 18.195], [10.378, 5.736, 15.846], [0.015, 9.357, 17.934], [10.342, 1.561, 17.994], [2.632, 3.908, 13.313], [8.616, 0.017, 17.916], [8.648, 6.643, 20.242], [0.807, 0.441, 12.775], [7.378, 2.908, 15.029], [7.977, 7.122, 12.39], [6.811, 0.784, 15.201]]}, "structure_after_r2SCAN": {"cell_angstrom": [10.5, 10.5, 29.0], "elements": "O Si Si Si O O O Si O O O Si Si O Si O Si Si Si O Si O O Si O O O Si Si O O O O O Si O O Si O O Si O O O O Si O O Si O O O O Si O Si O O O Si Si O O Si O O O O O O O O O O O O O O O Hf O O O Hf O O O Hf O O Hf O Hf O O O O Hf O O O Hf O O Hf O O Hf Hf Hf O O O Hf O Hf O O O O O Hf Hf Hf Hf O O O Hf Hf O O Hf O O O Hf Hf Hf O Hf O O O Ho Lu O Ho O Lu Ho O O O Lu O O O Ho O O O O Lu", "tags": "00111100000110111001000110100110001110100111110011010100111110001101111012212111111212121221211121122221122121122121221212122111122212221121222111111111111111111111", "positions_angstrom": [[3.377, 3.662, 5.807], [4.443, 4.417, 6.791], [7.22, 6.644, 8.946], [3.313, 1.451, 16.2], [10.215, 9.174, 11.365], [4.331, 8.562, 15.19], [4.053, 10.207, 8.256], [3.452, 9.07, 7.253], [10.32, 10.194, 5.62], [0.429, 7.787, 6.904], [9.6, 4.135, 7.118], [4.867, 7.899, 13.849], [6.036, 10.071, 11.84], [0.727, 4.237, 5.163], [2.017, 4.331, 11.789], [5.467, 3.082, 10.568], [2.108, 6.934, 13.003], [1.226, 7.245, 8.252], [0.24, 4.218, 8.237], [3.752, 6.762, 13.38], [5.361, 7.169, 6.735], [0.87, 9.965, 8.075], [9.397, 2.346, 5.13], [1.304, 9.695, 11.751], [2.384, 10.034, 10.576], [4.699, 8.564, 6.348], [6.707, 5.922, 10.292], [9.644, 3.925, 5.531], [10.428, 0.563, 8.75], [1.912, 8.468, 12.61], [9.222, 10.057, 9.199], [4.219, 6.012, 6.668], [7.773, 5.666, 7.763], [6.551, 6.678, 5.743], [3.682, 0.221, 9.781], [1.687, 5.928, 11.802], [10.07, 3.773, 9.612], [0.819, 9.331, 6.575], [2.951, 4.098, 10.537], [2.749, 7.837, 8.09], [1.814, 3.294, 6.01], [8.414, 7.619, 9.456], [3.565, 4.435, 18.69], [0.046, 3.438, 15.035], [6.383, 4.915, 12.799], [7.85, 7.593, 13.823], [6.019, 4.172, 6.398], [0.948, 5.666, 8.348], [9.584, 8.625, 9.873], [7.482, 9.68, 11.312], [9.992, 1.498, 7.497], [8.465, 4.399, 11.582], [1.41, 1.772, 5.599], [4.096, 3.236, 9.758], [2.364, 9.515, 6.124], [7.235, 5.285, 6.253], [8.046, 9.159, 14.01], [3.381, 1.778, 9.604], [0.478, 7.86, 9.539], [10.122, 2.691, 10.809], [7.439, 5.612, 11.713], [4.112, 3.984, 8.315], [5.928, 7.349, 8.263], [10.37, 1.303, 5.916], [8.905, 1.931, 11.583], [0.722, 3.284, 11.876], [1.483, 3.366, 7.608], [6.402, 0.822, 12.907], [4.99, 0.021, 10.701], [0.378, 1.426, 10.021], [5.196, 8.941, 12.68], [8.346, 4.826, 5.137], [8.682, 6.574, 14.756], [3.384, 5.185, 21.801], [10.383, -0.066, 21.798], [1.599, 1.228, 19.858], [6.883, 7.712, 21.611], [7.596, 1.899, 17.54], [5.119, 6.583, 19.991], [5.107, 5.595, 18.074], [6.28, 7.172, 14.255], [5.114, 1.737, 19.857], [6.512, 4.226, 18.642], [10.384, 3.711, 23.187], [3.942, 7.279, 17.743], [8.632, 2.417, 23.558], [6.809, 9.663, 16.704], [1.634, 1.048, 22.08], [1.477, 3.705, 19.867], [5.133, 7.67, 23.566], [3.384, 3.71, 23.183], [8.548, 8.971, 19.336], [5.135, 1.047, 22.081], [8.909, 0.798, 15.385], [3.266, 9.728, 18.008], [4.729, 0.652, 16.115], [3.382, 2.458, 21.597], [6.895, 7.878, 19.564], [5.106, 5.146, 16.098], [1.637, 4.857, 23.617], [3.384, -0.068, 21.795], [8.634, 6.303, 22.098], [1.633, 2.417, 23.551], [6.94, 6.684, 17.943], [9.069, 2.633, 16.157], [8.634, 10.114, 23.614], [10.384, 5.187, 21.805], [10.364, 7.973, 19.338], [10.383, 8.967, 23.193], [8.468, 5.176, 18.458], [1.735, 6.631, 19.828], [5.134, 2.416, 23.553], [10.376, 2.462, 21.6], [7.004, 2.434, 19.42], [5.134, 4.856, 23.616], [1.479, 5.139, 18.481], [10.375, 7.714, 21.612], [8.631, 7.671, 23.573], [8.437, 4.632, 16.462], [6.882, 2.46, 21.598], [5.36, 9.067, 19.157], [8.633, 1.05, 22.083], [4.902, 9.193, 16.984], [5.136, 6.299, 22.094], [6.885, 3.709, 23.186], [1.546, 9.114, 19.66], [2.964, 1.84, 17.742], [1.878, 5.156, 16.579], [1.465, 0.077, 18.06], [3.384, 8.965, 23.19], [6.886, 5.185, 21.803], [1.635, 10.112, 23.612], [10.288, 2.543, 19.482], [5.133, 10.112, 23.612], [1.631, 7.671, 23.565], [8.636, 4.858, 23.618], [3.399, 8.18, 19.487], [3.262, 2.628, 19.531], [6.884, 8.965, 23.192], [10.269, 6.456, 17.921], [1.634, 6.3, 22.095], [6.885, -0.068, 21.798], [3.381, 7.71, 21.609], [8.628, 3.722, 19.838], [1.446, 2.144, 14.031], [8.958, -0.006, 12.598], [3.309, 2.731, 15.237], [3.248, 4.953, 15.016], [1.411, 6.403, 14.341], [6.923, 2.903, 12.062], [6.916, 4.994, 14.961], [1.958, 0.631, 15.818], [8.642, 1.184, 19.914], [10.27, 3.982, 17.98], [10.408, 5.608, 15.694], [0.036, 9.219, 17.674], [10.34, 1.431, 17.723], [2.663, 3.884, 13.19], [8.659, -0.127, 17.649], [8.655, 6.52, 19.999], [0.845, 0.398, 12.741], [7.371, 2.836, 14.734], [8.008, 7.028, 12.302], [6.759, 0.728, 15.089]]}, "notes_on_the_results": {"known_limit": "Where our DFT code holds a lanthanide's 4f shell in the core, it uses pslibrary's PAW files with an added f projector. That projector was set by agreement with VASP, so a repeat in VASP isn't wholly independent. "}, "run_times": ["melt and quench of 2 cells with the learned potential PET-MAD, 64 runs (164 atoms): 3,390 to 8,119 s each on 4 vCPUs (AMD EPYC).", "r²SCAN relaxation in our DFT code, 128 runs (164 atoms): 139 to 1,400 s each on 16 vCPUs (AMD EPYC, Intel Xeon).", "HSE06 single point in our DFT code, 4 runs (164 atoms): 642 to 1,086 s each on 16 vCPUs (AMD EPYC, Intel Xeon)."]}